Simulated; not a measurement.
{"formula": "ZrTi7N8", "space_group": "Fm-3m", "property": "phonon spectrum", "method": {"name": "harmonic phonons by finite displacements in r²SCAN", "program": "The DFT code for the forces and phonopy 4.13 for the interpolation, with our own scripts for the force constants and sums", "known_error": "In our tests on crystals that r²SCAN makes metals without moments, the entropy at 298 K was typically 2% from the measured one and at worst 13% too low (13 crystals), the highest optical frequency at Γ, without any longitudinal shift, typically 4% and at worst 14% (14), and the zone's boundary wasn't tested."}, "notes": ["The force constants are from frozen waves at 3 distinct wavevectors, on a superlattice that is at least 12 Å across.", "The electrons are smeared by 0.15 eV, which weakens any anomaly that comes from the Fermi surface.", "The sums over the modes are given whether or not the crystal survives to each temperature, and leave out anharmonicity, thermal expansion and the electrons' part.", "The k-points can move a metal's low modes far: in our tests a denser mesh raised one by half in one metal, and made a large imaginary one real in another.", "An instability that the Fermi surface causes between the calculated wavevectors could be missed, as could a weak one to a uniform strain.", "The Debye temperature is that of a Debye spectrum with the same mean frequency, and can lie far from the usual one, which rests on the sound waves.", "The dispersion's lines are in the reciprocal axes of the conventional cell, and run from Γ up to the wave that doubles the primitive cell. A point with * is interpolated, which is least sure for the lowest branches, and can make a real mode imaginary."], "structure": {"cell": {"a": 8.569}, "sites": [["Zr", "4a", 0, 0, 0], ["Ti", "4b", 0.5, 0.5, 0.5], ["Ti", "24d", 0, 0.25, 0.25], ["N", "8c", 0.25, 0.25, 0.25], ["N", "24e", 0.2561, 0, 0]], "relaxed_in": "r²SCAN", "starting_structure": "an ordered model of a disordered alloy, made by putting other elements into a structure from the Materials Project or the Crystallography Open Database and relaxing it with the learned potential PET-OMat"}, "values": {"has_imaginary_modes": false, "highest_frequency_cm-1": 662, "optical_frequencies_at_gamma_cm-1": [159, 159, 172, 172, 172, 184, 184, 184, 232, 246, 246, 246, 269, 269, 269, 275, 275, 275, 295, 295, 295, 491, 491, 491, 498, 498, 498, 501, 501, 501, 506, 506, 506, 523, 523, 523, 560, 560, 560, 590, 590, 590, 610, 610, 662], "frequencies_at_zone_boundary_cm-1": {"X": [132, 141, 158, 158, 163, 182, 182, 183, 198, 198, 216, 231, 240, 243, 244, 260, 260, 261, 273, 273, 278, 278, 286, 286, 472, 472, 479, 486, 486, 494, 495, 495, 499, 500, 500, 510, 510, 518, 522, 535, 540, 540, 573, 583, 583, 606, 612, 651], "L": [158, 158, 168, 168, 201, 201, 208, 211, 211, 216, 216, 218, 230, 245, 245, 254, 264, 272, 273, 288, 293, 293, 300, 300, 497, 497, 497, 501, 501, 503, 508, 510, 510, 510, 510, 519, 521, 524, 528, 528, 539, 539, 592, 592, 614, 614, 617, 631]}, "dispersion_cm-1": {"(ζ, 0, 0)": {"ζ = 0": [0, 0, 0, 159, 159, 172, 172, 172, 184, 184, 184, 232, 246, 246, 246, 269, 269, 269, 275, 275, 275, 295, 295, 295, 491, 491, 491, 498, 498, 498, 501, 501, 501, 506, 506, 506, 523, 523, 523, 560, 560, 560, 590, 590, 590, 610, 610, 662], "ζ = 1/2*": [99, 99, 152, 172, 173, 174, 174, 187, 189, 210, 210, 220, 231, 250, 250, 250, 268, 277, 280, 280, 285, 285, 290, 290, 487, 487, 494, 494, 498, 498, 501, 501, 505, 507, 507, 510, 517, 517, 525, 546, 550, 550, 589, 589, 592, 610, 611, 653], "ζ = 1": [132, 141, 158, 158, 163, 182, 182, 183, 198, 198, 216, 231, 240, 243, 244, 260, 260, 261, 273, 273, 278, 278, 286, 286, 472, 472, 479, 486, 486, 494, 495, 495, 499, 500, 500, 510, 510, 518, 522, 535, 540, 540, 573, 583, 583, 606, 612, 651]}, "(ζ, ζ, 0)": {"ζ = 0": [0, 0, 0, 159, 159, 172, 172, 172, 184, 184, 184, 232, 246, 246, 246, 269, 269, 269, 275, 275, 275, 295, 295, 295, 491, 491, 491, 498, 498, 498, 501, 501, 501, 506, 506, 506, 523, 523, 523, 560, 560, 560, 590, 590, 590, 610, 610, 662], "ζ = 1/2*": [132, 147, 168, 179, 181, 191, 196, 197, 205, 208, 219, 231, 232, 237, 256, 261, 262, 274, 274, 279, 286, 288, 291, 295, 488, 493, 493, 496, 498, 500, 503, 504, 504, 510, 511, 512, 517, 523, 529, 533, 539, 542, 587, 589, 601, 611, 614, 643], "ζ = 1": [132, 141, 158, 158, 163, 182, 182, 183, 198, 198, 216, 231, 240, 243, 244, 260, 260, 261, 273, 273, 278, 278, 286, 286, 472, 472, 479, 486, 486, 494, 495, 495, 499, 500, 500, 510, 510, 518, 522, 535, 540, 540, 573, 583, 583, 606, 612, 651]}, "(ζ, ζ, ζ)": {"ζ = 0": [0, 0, 0, 159, 159, 172, 172, 172, 184, 184, 184, 232, 246, 246, 246, 269, 269, 269, 275, 275, 275, 295, 295, 295, 491, 491, 491, 498, 498, 498, 501, 501, 501, 506, 506, 506, 523, 523, 523, 560, 560, 560, 590, 590, 590, 610, 610, 662], "ζ = 1/4*": [93, 93, 161, 170, 170, 183, 183, 187, 193, 193, 198, 240, 240, 250, 258, 264, 266, 266, 278, 283, 283, 287, 291, 291, 497, 497, 497, 498, 498, 500, 503, 504, 504, 509, 509, 513, 517, 523, 523, 548, 552, 552, 591, 591, 599, 612, 612, 651], "ζ = 1/2": [158, 158, 168, 168, 201, 201, 208, 211, 211, 216, 216, 218, 230, 245, 245, 254, 264, 272, 273, 288, 293, 293, 300, 300, 497, 497, 497, 501, 501, 503, 508, 510, 510, 510, 510, 519, 521, 524, 528, 528, 539, 539, 592, 592, 614, 614, 617, 631]}}, "density_of_states": {"bin_width_cm-1": 40, "percent_of_modes": [0, 0, 1, 4, 12, 9, 15, 9, 0, 0, 0, 1, 26, 11, 6, 5, 2]}, "mean_frequency_cm-1": 380, "mean_frequency_by_element_cm-1": {"Zr": 227, "Ti": 241, "N": 521}, "debye_temperature_of_the_mean_frequency_K": 729, "widest_gap_cm-1": 172, "branch_groups": [{"branches": 24, "range_cm-1": [0, 300], "kinetic_energy_percent": {"Ti": 84, "Zr": 12}}, {"branches": 18, "range_cm-1": [472, 560], "kinetic_energy_percent": {"N": 96}}, {"branches": 5, "range_cm-1": [573, 617], "kinetic_energy_percent": {"N": 96}}, {"branches": 1, "range_cm-1": [631, 662], "kinetic_energy_percent": {"N": 99}}], "zero_point_energy_meV_per_atom": 70.7, "vibrational_free_energy_meV_per_atom": {"50 K": 71, "100 K": 70, "200 K": 64, "298 K": 51, "600 K": -25, "1000 K": -180}, "vibrational_entropy_J_per_K_mol_atoms": {"50 K": 0.3, "100 K": 2.6, "200 K": 9.5, "298 K": 16.1, "600 K": 30.9, "1000 K": 43.0}, "isochoric_heat_capacity_J_per_K_mol_atoms": {"50 K": 1.2, "100 K": 6.0, "200 K": 14.2, "298 K": 18.6, "600 K": 23.0, "1000 K": 24.2}, "isochoric_specific_heat_at_298_K_J_per_g_K": 0.554, "mean_on_site_force_constant_N_per_m": {"Zr": 324, "Ti": 179, "N": 229}, "rms_displacement_along_one_axis_at_298_K_Å": {"Zr": 0.049, "Ti": 0.06, "N": 0.058}, "rms_displacement_along_one_axis_at_0_K_Å": {"Zr": 0.03, "Ti": 0.04, "N": 0.049}}, "ground_state": {"method": "r²SCAN", "program": "dft", "energy_above_hull_meV_per_atom": 33, "magnetic_order": "none"}, "notes_on_the_results": {"notes": ["The zone's boundary is listed only where a wave doubles the cell. The softest mode there has 100% of its kinetic energy on Ti, and moves the atoms mostly across the wavevector. Ti moves furthest."]}, "run_times": {"this_property": ["r²SCAN single point (16 atoms, 8×8×8 k-mesh): 13 s on 4 vCPUs (AMD EPYC).", "r²SCAN single point, 17 runs: from 28 s (16 atoms, 8×8×8 k-mesh) to 2.1 min (32 atoms, 256 k-points) on 16 vCPUs (AMD EPYC), summing to 22 min.", "phonopy, phonon spectrum and thermal properties from given force constants (16 atoms): 2 s on 4 vCPUs (AMD EPYC).", "phonopy, phonon density of states from given force constants (16 atoms): 2 s on 4 vCPUs (AMD EPYC).", "phonopy, phonon dispersion from given force constants (16 atoms): 2 s on 4 vCPUs (AMD EPYC).", "Together these used 5.9 vCPU-hours."]}}